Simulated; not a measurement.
{"formula": "YTiAl4", "space_group": "F-43m", "property": "plasma frequency and Fermi velocity", "method": {"name": "r²SCAN", "program": "The DFT code and BoltzTraP2 26.3.1", "known_error": "In our tests on 28 metals, its plasma frequencies missed the measured ones by 13% in the median and were mostly too high, most of all in the magnets Fe and FeSn, at 1.7 and 2.6 times the measured."}, "notes": ["BoltzTraP2 interpolated the bands from 165 irreducible k-points. The sums over the Fermi surface are at 300 K, without spin–orbit coupling. The plasma frequency is Drude's, unscreened. All electrons are taken to have one mean free path λ, which isn't calculated. Correlations that make electrons heavier are left out.", "These are the figures of the magnetic order that is given, and can change much with that order.", "The remaining notes are on the crystal's structure and ground state.", "r²SCAN can give a metal moments that are too large, or that the real one lacks, and can choose the wrong order."], "structure": {"cell": {"a": 7.584}, "sites": [["Y", "4a", 0, 0, 0], ["Ti", "4c", 0.25, 0.25, 0.25], ["Al", "16e", 0.6245, 0.6245, 0.6245]], "relaxed_in": "r²SCAN", "starting_structure": "a calculated one from the Alexandria database"}, "values": {"plasma_frequency_eV": 2.75, "rms_fermi_velocity_1e5_m_per_s": 4.04, "resistivity_times_mean_free_path_1e-16_ohm_m2": 29.5, "spin_polarisation_of_current_percent": -86}, "ground_state": {"method": "r²SCAN", "program": "dft", "energy_above_hull_meV_per_atom": 89, "magnetic_order": "ferromagnetic"}, "notes_on_the_results": {"notes": ["The mean plasma frequency is 0.73 eV for the majority spin and 2.65 eV for the minority spin, which add in squares. In these sums the two spins have 0.02 and 0.30 states per eV and atom, with root-mean-square velocities of 4.39 and 4.02 × 10⁵ m/s. With one relaxation time, the current's spin polarisation is 86%, in favour of the minority spin."]}, "run_times": {"this_property": ["r²SCAN single point with band energies, 2 runs (6 atoms, 1,024 k-points, spin-polarised): 15 s (bands at 35 k-points) and 18 s (bands at 72 k-points) on 4 vCPUs (Intel Xeon).", "r²SCAN single point with band energies, 3 runs (6 atoms, 1,024 k-points, spin-polarised): from 7 s (bands at 165 k-points) to 28 s (bands at 320 k-points) on 16 vCPUs, summing to 61 s.", "BoltzTraP2, band interpolation and Boltzmann transport, 3 runs (6 atoms): from 7 s (9 bands, 35 irreducible k-points) to 10 s (10 bands, 165 irreducible k-points) on 4 vCPUs (AMD EPYC), summing to 24 s.", "Together these used 20 vCPU-minutes."]}}